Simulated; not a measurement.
{"formula": "Zn2TcBr8", "space_group": "C2/m", "property": "magnetic ground state among collinear orders", "method": {"name": "r²SCAN+rVV10", "program": "dft", "known_error": "On insulators without a U in our tests, it told rightly whether a magnet has a net moment or is an antiferromagnet in 124 of 135, missed measured ordered moments by 0.4 μB on average, and gave an order to 9 of 22 that really have none. Its competing phases and elements may have used any of our builds. Put on one zero, their energies agreed within 0.13 meV per atom in nine of ten, but about one magnetic run in fifty ended in another state."}, "notes": ["The moments are spins alone, and a site's is that within a sphere whose radius is about 0.4 of its atom's shortest bond. That holds only a third to three quarters of a 4d or 5d ion's spin.", "Without a U, the gap in r²SCAN+rVV10 of a compound with moments on an open d shell can be several times too narrow."], "caution": "Some of these results are doubtful; see the notes after them.", "structure": {"cell": {"a": 13.535, "b": 7.512, "c": 6.252, "beta": 89.66}, "sites": [["Zn", "4i", 0.169, 0, 0.4127], ["Tc", "2a", 0, 0, 0], ["Br", "4i", 0.1643, 0, 0.8028], ["Br", "4i", 0.3333, 0, 0.3196], ["Br", "8j", 0.0685, 0.2369, 0.2435]], "relaxed_in": "r²SCAN+rVV10", "starting_structure": "a calculated one from the Alexandria database"}, "values": {"magnetic_order": "antiferromagnetic", "kind_of_order_is_decided_in_this_method": true, "net_moment_μB_per_formula_unit": 0.0, "site_moments_μB": {"Tc": [2.18, -2.18]}, "list_of_orders": [{"order": "the ground state's order (spins opposed in all of the Tc–Tc pairs at 6.26 Å, all at 7.52 Å and half at 7.74 Å)", "energy_meV_per_magnetic_atom": -13.9}, {"order": "spins opposed in all of the Tc–Tc pairs at 6.26 Å, none at 7.52 Å and all at 7.74 Å", "energy_meV_per_magnetic_atom": -13.5}, {"order": "spins opposed in all of the Tc–Tc pairs at 6.26 Å, none at 7.52 Å and none at 7.74 Å", "energy_meV_per_magnetic_atom": -11.5}, {"order": "spins opposed in none of the Tc–Tc pairs at 6.26 Å, all at 7.52 Å and half at 7.74 Å", "energy_meV_per_magnetic_atom": -1.9}, {"order": "parallel spins", "energy_meV_per_magnetic_atom": 0}]}, "ground_state": {"method": "r²SCAN+rVV10", "program": "dft", "energy_above_hull_meV_per_atom": 62}, "notes_on_the_results": {"notes": ["By their coarse meshes of k-points, the list's energies can be several meV off.", "Spins are opposed in all of the Tc–Tc pairs at 6.25 Å and in all at 7.51 Å. The spins form alternating (111) layers, 4.5 Å apart. With its spins parallel, the net moment is 3.00 μB per formula unit, which counts the spin outside the spheres too.", "This is the lowest state found from 11 collinear starts. The list's distances and energies, per Tc, are from rougher runs with fewer k-points, on the structure relaxed from parallel spins. With the two compared states relaxed and with the full k-points, this state lies 14.0 meV per Tc below parallel spins. The list leaves out further states, from −1.8 up."]}}